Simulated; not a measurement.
{"formula": "Al2O3", "space_group": "C2/m", "property": "self-trapping of a carrier as a small polaron", "of": {"carrier": "electron"}, "method": {"name": "r²SCAN supercell at one k-point, searched from several distortions in PBEsol, with the carrier's self-interaction avoided by taking its energy from an orbital of the distorted, neutral cell and its forces from a run with a twentieth of it", "program": "VASP 6.6.1, with our DFT code for the permittivities", "known_error": "In 34 cases in oxides and halides, of which only three were free holes, it agreed with measurement on whether a carrier traps itself."}, "notes": ["A starting distortion around a single atom was calculated for Al, and for no other element.", "Only a few of the crystal's bonds and sites were distorted, so a trap elsewhere isn't ruled out.", "The remaining notes are on the crystal's structure and ground state.", "A real form can lie above another if it is made at high pressure or temperature. DFT can also misrank two forms, as r²SCAN puts rutile above anatase, and hcp Co above bcc.", "The gap in r²SCAN is typically 20 to 30% too narrow, by our tests."], "structure": {"cell": {"a": 11.809, "b": 2.91, "c": 5.62, "beta": 104.05}, "sites": [["Al", "4i", 0.0904, 0, 0.2957], ["Al", "4i", 0.342, 0, 0.1828], ["O", "4i", 0.1606, 0, 0.6089], ["O", "4i", 0.1735, 0, 0.067], ["O", "4i", 0.4952, 0, 0.7573]], "relaxed_in": "r²SCAN", "starting_structure": "a measured one from the Crystallography Open Database"}, "values": {"trapping_energy_eV": 0.0}, "ground_state": {"method": "r²SCAN", "program": "our DFT code", "energy_above_hull_meV_per_atom": 21, "magnetic_order": "none"}, "notes_on_the_results": {"notes": ["The supercell has 100 atoms, and its images lie 10.2 Å apart. In that cell, at one mean-value k-point, away from Γ, VASP relaxed three starting distortions with PBEsol, in which none bound the electron, and then the likeliest of them with r²SCAN. In r²SCAN, at that k-point, the undistorted cell's lowest empty orbital is 64% on O and 36% on Al, counting only what lies within spheres about the atoms, which would miss much of it if it is s-like.", "No self-trapped electron was found. From the likeliest starting structure it spread too far to count as localised in both functionals, even when the forces that it exerts on the atoms were artificially increased. So the trapping energy is given as 0. A large polaron, wider than the cell, isn't ruled out.", "The remaining notes are on the crystal's structure and ground state.", "The crystal lies 21 meV per atom above another structure of this formula, a measured one (COD 2300448) in space group R-3c."]}, "run_times": {"this_property": ["Our DFT code, r²SCAN single point (10 atoms, 96 k-points): 4 s on 4 vCPUs (AMD EPYC 9R45).", "Our DFT code, r²SCAN DFPT Γ-point phonons, permittivity and Born charges with their ground state (10 atoms, 96 k-points, further k-points of its own for the field's response): 26 s on 4 vCPUs (Intel Xeon 6975P-C).", "pydefect, finite-size charge corrections: 2 s on 4 vCPUs (AMD EPYC)."]}}